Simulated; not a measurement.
{"formula": "Y4Ni3Rh", "space_group": "Pmm2", "property": "optical response and colour of a metal", "method": {"name": "r²SCAN", "program": "dft", "known_error": "In our tests on 21 metals, its reflectance near 633 nm missed the measured one by 4 percentage points in the median, but by 19 to 28 in copper, TiN and AuAl₂, and in an earlier test by 38 in VN."}, "notes": ["The spectrum is that of independent particles, without local fields or spin–orbit coupling. The free electrons' damping isn't calculated, but taken as 0.1 eV. The transitions between bands are smeared by 0.1 eV, and their lifetimes, which would smooth peaks and dips, are left out.", "A reflectance is a flat surface's at normal incidence, and the colour is that of its mirror reflection in daylight. They and ε are means over polarisations. The film is free-standing and has that mean ε, and the sunlight is AM1.5G. The sphere is far smaller than the wavelength, and a value for a range is a mean over photon energy.", "The lowest plasmon is taken as the first energy at which ε₁ rises through zero with an ε₂ under 2, or under 5 if that zero is sharp. The strongest peak of energy loss can lie far higher. Over 8 eV ε₁ often grazes zero, so the plasmon can be many eV wide, and another zero could have counted. Its energy hasn't been tested against measurement."], "structure": {"cell": {"a": 3.84, "b": 4.063, "c": 10.466}, "sites": [["Y", "1a", 0, 0, 0], ["Y", "1b", 0, 0.5, 0.2815], ["Y", "1c", 0.5, 0, 0.5007], ["Y", "1d", 0.5, 0.5, 0.7809], ["Ni", "1a", 0, 0, 0.7058], ["Ni", "1b", 0, 0.5, 0.5753], ["Ni", "1c", 0.5, 0, 0.2196], ["Rh", "1d", 0.5, 0.5, 0.063]], "relaxed_in": "r²SCAN", "starting_structure": "a calculated one from the Alexandria database"}, "values": {"unscreened_plasma_energy_of_free_electrons_eV": 3.73, "least_unscreened_plasma_energy_over_polarisations_eV": 2.55, "polarisation_of_plasmon_and_onset": "along a", "lowest_plasmon_eV": 9.08, "interband_onset_eV": null, "reflectance_percent": {"450 nm": 55, "550 nm": 57, "633 nm": 60, "650 nm": 61}, "permittivity_at_633_nm": {"ε1": -5.3, "ε2": 22}, "interband_ε2": {"0.5 eV": 31, "0.75 eV": 21, "1 eV": 29, "1.25 eV": 32, "1.5 eV": 29, "2 eV": 21, "3 eV": 12, "5 eV": 5.2}, "plasmonic_quality_−ε1/ε2_at_633_nm": 0.24, "colour_CIELAB": {"L*": 80, "a*": 1, "b*": 2, "C*": 2}, "sunlight_absorbed_by_an_opaque_piece_percent": 41, "daylight_through_a_10_nm_film_percent": 23, "width_of_hyperbolic_range_eV": 0.0, "absorption_of_a_small_sphere_in_water_um2_per_um3": {"400 to 700 nm": 16, "700 to 1350 nm": 4.5}, "mean_interband_ε2_from_800_to_2500_nm": 28}, "ground_state": {"method": "r²SCAN", "program": "dft", "energy_above_hull_meV_per_atom": 9, "magnetic_order": "none"}, "notes_on_the_results": {"notes": ["The free electrons' plasma energy is 3.73 eV (4.2 along a, 4.2 along b and 2.5 along c). The plasmon is given for light polarised along a, where the crystal conducts best. That polarisation's ε₁ first rises through zero at 0.87 eV, but with an ε₂ of 19 that is too damped to count as a plasmon. The lowest zero that is sharp, or has little loss, is the plasmon at 9.08 eV.", "Up to 8 eV, the mean ε₂ of the transitions between bands has a local peak of 33 at 1.2 eV. For light polarised along a, the ε₂ of the transitions between bands is already over 1 at 0.3 eV, the lowest energy that is looked at, so no onset is given. A clear window, in which it stays under 1 just above the plasmon, is looked for only where the plasmon lies under 5 eV.", "At 633 nm, depending on the polarisation, it reflects 58% along a, 65% along b and 58% along c, a contrast of 7 points.", "The absorption of a small sphere of it in water has no strong, clear peak between 0.5 and 5 eV, but rises to 96 μm² per μm³ by 5 eV. The sphere's plasmon needs ε₁ near −3.5 and a small ε₂.", "From 1.35 eV to 1.76 eV, ε₁ is negative for one polarisation and positive for another, and that is the widest of several such stretches. But to count as hyperbolic it has to be larger in size than ε₂ in both, and no such range is 0.05 eV wide. Within that stretch it comes nearest at 1.60 eV, where ε is 0.98 + 29i along a, −0.79 + 32i along b and 0.67 + 27i along c."]}, "run_times": {"this_property": ["r²SCAN single point with independent-particle optics (8 atoms, 378 k-points, 189-point k-mesh for the optics, 148 bands, k·p interpolation between the k-points): 2.1 min on 4 vCPUs (AMD EPYC)."]}}